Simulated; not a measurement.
{"formula": "Cu2Mn2O7", "space_group": "Fdd2", "property": "band gap and magnetic moments under pressure", "method": {"name": "r²SCAN+U (U = 1.7 eV on Mn), from cells of slightly less and more volume with the shape and atoms relaxed, at 0 K", "program": "dft", "known_error": "In our tests of r²SCAN on nine mostly stiff crystals without moments, the gap's dE/d ln V was on average 1.0 eV from the measured one and its dE/dP 7 meV per GPa, though a soft crystal's error per GPa can be many times that, and those tests say nothing of a magnet's slopes."}, "notes": ["The remaining notes are on the crystal's structure and ground state.", "r²SCAN binds monovalent Cu in oxides too weakly against divalent Cu and the metal, by about 0.1 eV for each Cu atom in our test against measurement. So it makes Cu₂O unstable against CuO and Cu, though the real one is stable.", "r²SCAN+U can choose the wrong magnetic order, or give one to a crystal that really has none."], "caution": "Some of these results are doubtful; see the notes after them.", "values": {"gap_slope_with_pressure_meV_per_GPa": -5.5, "gap_slope_with_log_volume_eV": 0.37, "least_direct_gap_slope_with_log_volume_eV": null, "log_moment_slope_with_log_volume": -0.24, "hydrostatic_bulk_modulus_GPa": 67.3}, "structure": {"cell": {"a": 8.012, "b": 20.019, "c": 6.43}, "sites": [["Cu", "16b", 0.0998, 0.0816, 0], ["Mn", "16b", 0.0999, 0.3027, 0.74], ["O", "8a", 0, 0, 0.3802], ["O", "16b", 0.0685, 0.2436, 0.2701], ["O", "16b", 0.0871, 0.3561, 0.5293], ["O", "16b", 0.0667, 0.0869, 0.7039]], "relaxed_in": "r²SCAN+U (U = 1.7 eV on Mn)", "starting_structure": "a guess, made by putting other elements into another crystal's structure, and relaxing or resizing it with learned potentials"}, "ground_state": {"method": "r²SCAN+U", "program": "dft", "energy_above_hull_meV_per_atom": 231, "band_gap_eV": 0.5, "magnetic_order": "ferrimagnetic"}, "notes_on_the_results": {"notes": ["With 2% less and more volume (steps of 0.02 in ln V), and the shape and atoms relaxed, in the same magnetic order, the pressure changes by +1.40 and −1.29 GPa, which is a bulk modulus of 67.3 GPa. Each 1% of volume changes a by 0.94%, b by 0.15% and c by −0.08%.", "The r²SCAN+U gap changes by −10 meV when squeezed and by +5 meV when stretched, so dE/d ln V is 0.37 eV and dE/dP is −5.5 meV per GPa. The two sides differ, so that slope is rough.", "The least direct gap changes by −38 meV when squeezed and by +27 meV when stretched. Those make no single slope. The squeezed side alone gives a dE/d ln V of 1.90 eV and the stretched side 1.35, and neither counts as a result.", "The integral of the spin density's size, which is 0.57 μB per atom, changes by +0.69% when squeezed and by −0.28% when stretched, so d ln m/d ln V is −0.24. The net moment doesn't change.", "Its elastic constants didn't settle whether the structure is mechanically stable, and these results are for it with its symmetry kept.", "A slope of under 1 eV in the volume is within the method's error, so even its sign is unsure.", "The remaining notes are on the crystal's structure and ground state.", "The crystal has moments on Cu, which has no U, and in our tests on such compounds the gap in r²SCAN+U was typically a third of HSE06's."]}, "run_times": {"this_property": ["r²SCAN+U relaxation in a fixed cell, 8 runs (22 atoms, 144 k-points, spin-polarised): from 46 s (2 steps) to 1.9 min (7 steps) on 16 vCPUs (AMD EPYC), summing to 11 min.", "r²SCAN+U single point with band energies, 3 runs (22 atoms, 144 k-points, spin-polarised): from 38 s (bands at 40 k-points) to 48 s (bands at 39 k-points) on 16 vCPUs (AMD EPYC), summing to 2.1 min.", "Together these used 3.5 vCPU-hours."]}}